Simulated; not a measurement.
{"formula": "ThOs2", "space_group": "Fd-3m", "property": "Mössbauer parameters", "of": {"nucleus": "189Os"}, "method": {"name": "r²SCAN", "program": "dft", "known_error": "These runs use's own PAW data, which differ from the ground state's."}, "notes": ["The parameters are for atoms at rest. Velocities are for the γ ray of 36.2 keV. The coupling is eQVzz, for the ground level's tabulated quadrupole moment Q of +860 mb (Stone, IAEA, INDC(NDS)-0833, 2021).", "The isomer shift is against a source of ¹⁸⁹Ir, from the density at the nucleus by a straight line that is fitted to the measured shifts of 5 sites. So few sites, none of them in an alloy, make the known error itself unsure, and three of them are complex ions, which we calculated in salts of our own choice. We haven't compared this nucleus's calculated couplings with measured ones.", "Spin–orbit coupling is left out, which can move the gradients at and beside Th and Os. In our tests it moved some heavy elements' by next to nothing, and Bi's in Bi₂Se₃ by over half.", "The remaining notes are on the crystal's structure and ground state.", "A real form can lie above another if it is made at high pressure or temperature. DFT can also misrank two forms, as r²SCAN puts rutile above anatase, and hcp Co above bcc."], "caution": "The crystal's structure or ground state is in some doubt; see the notes after the results.", "values": {"sites": {"Os": {"isomer_shift_mm_per_s": -1.28, "quadrupole_coupling_mm_per_s": -19.05, "Vzz_1e21_V_per_m2": -26.7, "asymmetry": 0, "Vzz_axis": "along ⟨111⟩"}}}, "structure": {"origin_choice": 2, "cell": {"a": 7.693}, "sites": [["Th", "8a", 0.125, 0.125, 0.125], ["Os", "16d", 0.5, 0.5, 0.5]], "relaxed_in": "r²SCAN", "starting_structure": "a measured one from the Crystallography Open Database"}, "ground_state": {"method": "r²SCAN", "program": "dft", "energy_above_hull_meV_per_atom": 9, "magnetic_order": "none"}, "notes_on_the_results": {"notes": ["By Löwdin's projections in the DFT code, Os's d orbitals hold 6.93 electrons, and dxy + dx²−y² − (dxz + dyz)/2 − dz² is +0.24, with z along the axis of Vzz. These counts move charge from anions to cations, so they compare only between sites with like neighbours, and to about 0.03 electron. A positive imbalance makes Vzz more positive, but uneven p orbitals, which aren't counted, often outweigh it.", "The remaining notes are on the crystal's structure and ground state.", "The crystal lies 9 meV per atom above another structure of this formula, one built by analogy with a form of ThRe₂, in space group P6_3/mmc."]}, "run_times": {"this_property": ["r²SCAN single point with electric field gradients (6 atoms, 15×15×15 k-mesh): 52 s on 4 vCPUs (Intel Xeon).", "r²SCAN single point with electric field gradients on a coarser k-mesh as a check (6 atoms, 12×12×12 k-mesh): 16 s on 4 vCPUs (Intel Xeon).", "r²SCAN single point (6 atoms, 9×9×9 k-mesh): 9 s on 4 vCPUs (AMD EPYC).", "Together these used 5.1 vCPU-minutes."]}}